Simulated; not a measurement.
{"property": "XPS core-level shifts at a defect", "host": "bixbyite Y₂O₃", "formula": "Y2O3", "space_group": "Ia-3", "defect": "Zn on a site of Y", "symbol": "Zn_Y(-1)", "charge": -1, "series": ["Core-level shifts of the host's atoms around a guest on a site of Y in bixbyite Y₂O₃"], "method": "Every value is calculated by DFT, and not measured, in the plane-wave PAW program VASP 6.6.1. The cell has 160 sites, on a lattice from r²SCAN in our DFT code, with one mean-value k-point, a cutoff of 410 eV, a finer grid for the density than usual and the PAW files O, Y_sv and Zn. The start is the lowest state of this charge in an earlier search of many sites, shapes and spins, in r²SCAN and HSE06. Its relaxation is in the meta-GGA r²SCAN, as a closed shell. That state's bonds, charges and core levels are used to choose at most three atoms, within 5.5 Å of the defect. On that structure, r²SCAN, the screened hybrid HSE06 and the GGA PBEsol give each one's binding energy as the difference of two total energies (ΔSCF), without and with a whole core hole. Its electron leaves the cell, the valence electrons relax, and the atoms and the other core electrons are held. The hole has no spin, and there is no spin–orbit coupling. Such an energy holds a constant of the PAW file, so only its shift is given, from a reference in the same supercell. Our own code aligns each cell with the perfect one by its far atoms' core levels, and takes out the potential of a charged defect's images, as Kumagai and Oba's point charges (Phys. Rev. B 89, 195205) in the crystal's calculated static permittivity. Bader charges are from critic2, with the smooth valence density summed in the whole density's basins, so they can differ from all-electron ones. The warm-ups start from neutral atoms' density, which in a charged cell draws a harmless warning from VASP's mixer (BRMIX).", "definitions": "A positive shift is to a higher binding energy. It's that between two peaks of one sample, with one Fermi level, in the limit of few defects. A defect that moves the Fermi level also moves all the peaks together, which isn't counted. A charged defect's own potential is counted, with no screening by free carriers or by a nearby defect of the other sign. The initial-state part is from the Kohn–Sham core level in the ground state, and the screening part is the rest, which is negative where the electrons screen the hole better than at the reference. The final state is the one that an SCF with a closed shell reached, and there are no satellites, widths or intensities. Few atoms lie beside a dilute defect, so a shift doesn't show that its peak could be seen. A small v is a vacancy.", "lab_check": "This method missed its lab check, whose mark was a mean miss of 25%. On 36 shifts of a host's atom with one or two known bonds changed, r²SCAN's mean miss was 0.63 eV, or 56% of the measured shifts' mean size (59% in HSE06 and 52% in PBEsol). Of the 34 that were measured at 0.3 eV or more, it gave 33 the right sign and 1 almost no shift, but it gave the smaller shift of Si–H in silicon the wrong sign. All are lines of O, C, Si, Ge or As, so no metal's line was checked, and none was measured at a lone defect in a bulk crystal. They are of the same bond at a surface, at an interface or in a film, where its strain, screening and charge differ. Our shift was too large in 13 of the 14 where our defect was charged (mostly O–H), and too small in 15 of the 22 where it was neutral. On 6 shifts between two forms of a guest, mostly in heavily doped or implanted samples, r²SCAN's mean miss was 2.55 eV (89%), with every sign right. Most of that miss is from two shifts in SiO₂ between forms of opposite charge, which it made about 2.5 times too large.", "known_error": "In our tests in r²SCAN, a cell about twice as large moved 35 shifts at 16 charged defects by a mean 0.02 eV (1.5% of their mean size) and at most 0.08, and 12 shifts at 6 neutral ones by a mean 0.04 eV (6%) and at most 0.15, at a deep defect in silicon. A cutoff of 600 eV with harder PAW files for the light elements moved 20 shifts by a mean 0.01 eV (0.7%). Like atoms' core levels in the perfect cells differ by up to 0.04 eV, and mostly by under 0.01, so a shift of under 0.1 eV means little. Searching 61 defects again, with three times the random moves, found a lower state at 7 of their 183 stable charges (4%).", "notes": ["Zn's own line isn't given, as this defect is the reference for Zn's other forms in this crystal."], "lines": [{"line": "O 1s", "atom": "O7", "which": "the O whose bonds the defect changes most, or one of several such, which is on or near a site of its own, 2.3 Å from the nearest part of the defect", "neighbours_in_r²SCAN": "3 Y at 2.22 to 2.29 Å and 1 Zn at 2.27 Å", "Bader_charge_in_r²SCAN_e": -1.43, "against": "the line of O in the perfect crystal", "shift_eV": {"r²SCAN": -0.63, "HSE06": -0.66, "PBEsol": -0.61}, "agreement_between_methods": "The three methods agree on the sign. They span 0.05 eV, or 8% of their mean size.", "parts_in_r²SCAN_eV": {"initial_state": -0.51, "screening": -0.12}, "alignment_and_images_included_in_r²SCAN_eV": -0.28, "reference_sites_in_r²SCAN": [{"neighbours": "4 Y at 2.25 to 2.33 Å", "Bader_charge_e": -1.47}]}, {"line": "Y 3d", "atom": "Y12", "which": "of the Y at and around the defect, the one with the largest initial-state shift, which is on or near a site of its own, 3.4 Å from the nearest part of the defect", "neighbours_in_r²SCAN": "6 O at 2.23 to 2.34 Å", "Bader_charge_in_r²SCAN_e": 2.2, "against": "the line of Y on the same kind of site in the perfect crystal", "shift_eV": {"r²SCAN": -0.37, "HSE06": -0.38, "PBEsol": -0.35}, "shift_from_the_mean_line_of_all_its_sites_eV": {"r²SCAN": -0.39, "HSE06": -0.4, "PBEsol": -0.38}, "agreement_between_methods": "The three methods agree on the sign. They span 0.03 eV, or 8% of their mean size.", "parts_in_r²SCAN_eV": {"initial_state": -0.35, "screening": -0.02}, "alignment_and_images_included_in_r²SCAN_eV": -0.27, "reference_sites_in_r²SCAN": [{"share": 0.25, "neighbours": "6 O at 2.28 Å", "Bader_charge_e": 2.21, "shift_from_the_mean_eV": 0.08}, {"is_this_atom's": true, "share": 0.75, "neighbours": "6 O at 2.25 to 2.33 Å", "Bader_charge_e": 2.2, "shift_from_the_mean_eV": -0.03}]}], "structure_in_r²SCAN": {"shape": "One Zn lies on a 6-fold site of Y, with 6 O at 2.24 to 2.27 Å. The site of Y that holds Zn is of kind 1 of 2, which has 6 O at 2.28 Å in the perfect crystal.", "largest_force_eV_per_Å": 0.02, "triplet_above_the_closed_shell_at_this_structure_and_k_point_eV": 4.59, "nearest_and_most_shifted_atoms": {"columns": "atom, x, y and z (Å from the defect's middle), Bader charge (e), and initial-state shift (eV; O 1s and Y 3d) from its own site in the perfect crystal, or for one of the defect's own atoms from its reference", "rows": ["Zn1 0.000 0.000 0.000 +1.34 –", "O2 -1.016 -1.463 -1.356 -1.43 -0.48", "O3 1.360 1.016 -1.459 -1.43 -0.48", "O4 1.464 -1.360 1.021 -1.43 -0.49", "O5 -1.488 1.384 -1.000 -1.43 -0.50", "O6 1.006 1.490 1.388 -1.43 -0.51", "O7 -1.385 -1.005 1.494 -1.43 -0.51", "Y8 -2.269 0.019 -2.588 +2.20 -0.35", "Y9 -0.002 2.610 -2.244 +2.20 -0.34", "Y10 2.592 2.269 0.023 +2.20 -0.35", "Y11 -2.610 -2.248 0.007 +2.20 -0.34", "Y12 -0.019 -2.591 2.273 +2.20 -0.35", "Y13 2.248 0.002 2.614 +2.20 -0.35", "Y14 -0.005 -2.621 -2.959 +2.20 -0.27", "Y15 2.964 0.005 -2.616 +2.20 -0.27", "Y16 2.621 -2.963 0.009 +2.20 -0.27"]}, "primitive_cell_Å": ["5.3045 5.3045 5.3045", "5.3045 -5.3045 -5.3045", "-5.3045 5.3045 -5.3045"], "supercell_matrix": [[-1, 1, 0], [0, -1, 1], [1, 2, 1]], "nearest_image_Å": 15}, "run_times": ["r²SCAN relaxation in VASP, with core levels and a triplet's single point (160 atoms): 1,780 s on 16 vCPUs (AMD EPYC).", "r²SCAN relaxation of the perfect cell in VASP, with core levels (160 atoms): 748 s on 16 vCPUs (AMD EPYC).", "r²SCAN single point in VASP, and its Bader charges in critic2, 2 runs (160 atoms): 571 to 902 s each on 16 vCPUs (AMD EPYC).", "r²SCAN single points without a core hole and with each, in VASP, from a semilocal warm-up, 3 runs (160 atoms): 994 to 1,763 s each on 16 vCPUs (AMD EPYC, Intel Xeon).", "HSE06 single point without a core hole, in VASP, from a semilocal warm-up, 2 runs (160 atoms): 3,834 to 4,064 s each on 16 vCPUs (AMD EPYC, Intel Xeon).", "HSE06 single point with a core hole, in VASP, from a semilocal warm-up, 5 runs (160 atoms): 2,905 to 4,831 s each on 16 vCPUs (AMD EPYC, Intel Xeon).", "PBEsol single points without a core hole and with each, in VASP, from a semilocal warm-up, 3 runs (160 atoms): 345 to 1,043 s each on 16 vCPUs (AMD EPYC).", "PBEsol single point without a core hole, in VASP, from a semilocal warm-up (160 atoms): 372 s on 16 vCPUs (AMD EPYC)."]}